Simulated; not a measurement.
{"formula": "Ni2RhSn", "space_group": "C2/m", "property": "plasma frequency and Fermi velocity", "method": {"name": "r²SCAN", "program": "The DFT code and BoltzTraP2 26.3.1", "known_error": "In our tests on 28 metals, its plasma frequencies missed the measured ones by 13% in the median and were mostly too high, most of all in the magnets Fe and FeSn, at 1.7 and 2.6 times the measured."}, "notes": ["BoltzTraP2 interpolated the bands from 518 irreducible k-points. The sums over the Fermi surface are at 300 K, without spin–orbit coupling. The plasma frequency is Drude's, unscreened. All electrons are taken to have one mean free path λ, which isn't calculated. Correlations that make electrons heavier are left out.", "These are the figures of the magnetic order that is given, and can change much with that order.", "The remaining notes are on the crystal's structure and ground state.", "r²SCAN can give a metal moments that are too large, or that the real one lacks, and can choose the wrong order."], "structure": {"cell": {"a": 8.104, "b": 3.912, "c": 7.805, "beta": 118.68}, "sites": [["Ni", "2a", 0, 0, 0], ["Ni", "2c", 0, 0, 0.5], ["Ni", "4i", 0.2454, 0, 0.3778], ["Rh", "4i", 0.2543, 0, 0.8719], ["Sn", "4i", 0.4983, 0, 0.7368]], "relaxed_in": "r²SCAN", "starting_structure": "a calculated one from the Alexandria database"}, "values": {"plasma_frequency_eV": 4.1, "rms_fermi_velocity_1e5_m_per_s": 3.39, "resistivity_times_mean_free_path_1e-16_ohm_m2": 12.8, "lowest_plasma_frequency_eV": 3.42, "highest_plasma_frequency_eV": 4.91, "resistivity_times_mean_free_path_along_best_axis_1e-16_ohm_m2": 9.66, "resistivity_times_mean_free_path_along_worst_axis_1e-16_ohm_m2": 18.2, "spin_polarisation_of_current_percent": 57}, "ground_state": {"method": "r²SCAN", "program": "dft", "energy_above_hull_meV_per_atom": 57, "magnetic_order": "ferromagnetic"}, "notes_on_the_results": {"notes": ["The plasma frequency is 4.91 eV at 14° from a, 3.82 along b and 3.42 at 14° from the normal to the ab plane, with a root mean square of 4.10.", "The resistivity times λ is 9.66 × 10⁻¹⁶ Ω m² at 14° from a, 13.0 along b and 18.2 at 14° from the normal to the ab plane, with a harmonic mean of 12.8.", "The mean plasma frequency is 3.64 eV for the majority spin and 1.89 eV for the minority spin, which add in squares. In these sums the two spins have 0.18 and 0.58 states per eV and atom, with root-mean-square velocities of 6.21 and 1.79 × 10⁵ m/s. With one relaxation time, the current's spin polarisation is 57%, in favour of the majority spin."]}, "run_times": {"this_property": ["r²SCAN single point with band energies, 3 runs (8 atoms, 980 k-points, spin-polarised): from 39 s (bands at 202 k-points) to 71 s (bands at 320 k-points) on 16 vCPUs (Intel Xeon), summing to 2.5 min.", "BoltzTraP2, band interpolation and Boltzmann transport, 2 runs (8 atoms, 13 bands): 12 s (202 irreducible k-points) and 13 s (518 irreducible k-points) on 4 vCPUs (AMD EPYC).", "Together these used 41 vCPU-minutes."]}}